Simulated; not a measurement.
{"formula": "MgSc2Se4", "space_group": "Fd-3m", "property": "point defect", "of": {"defect": "interstitial Se"}, "method": {"name": "HSE06 supercell at one k-point, with the atoms held where r²SCAN left them after a search in PBEsol, and corrected for its size", "program": "VASP 6.6.1, with our DFT code for the band gap and the permittivities, and pydefect 0.10.1 for the correction"}, "notes": ["The remaining notes are on the crystal's structure and ground state.", "The gap in r²SCAN is typically 20 to 30% too narrow, by our tests."], "caution": "Some of these results are doubtful; see the notes after them.", "structure": {"origin_choice": 2, "cell": {"a": 11.176}, "sites": [["Mg", "8a", 0.125, 0.125, 0.125], ["Sc", "16d", 0.5, 0.5, 0.5], ["Se", "32e", 0.2575, 0.2575, 0.2575]], "relaxed_in": "r²SCAN", "starting_structure": "a calculated one from the Materials Project"}, "values": {"host_band_gap_eV": 2.03, "stable_charges": [2, 0], "further_charges_may_be_stable": true, "transition_levels": [{"charges": "+2/0", "above_valence_band_eV": 0.21, "below_conduction_band_eV": 1.82}]}, "ground_state": {"method": "r²SCAN", "program": "our DFT code", "energy_above_hull_meV_per_atom": 0, "magnetic_order": "none"}, "notes_on_the_results": {"notes": ["Charges from +2 to −2 were calculated, in a supercell of 56 atoms whose images lie 11.2 Å apart. There, at one mean-value k-point, away from Γ, VASP relaxed 16 defect structures with PBEsol, and then, with r²SCAN, the best at each charge that the defect held. A relaxation stops, often at its first step in the second functional, once it is predicted to gain under 4 meV more in the first or 8 meV in the second, and that gain is counted. One that runs out of steps may have up to 50 meV left. The size correction (after Kumagai and Oba) uses a static permittivity of 14.6.", "VASP then ran HSE06 on four of the defect's structures and on the perfect cell, with the atoms held. Those are the states that were stable in r²SCAN or might become so, and the hybrid hasn't tested any other charge. The valence-band top is the perfect cell's highest level, moved by r²SCAN's step from its k-point to the true top, and the gap of 2.0 eV is HSE06's by our DFT code.", "As the Fermi level rises through the gap, the defect's charge goes from +2 to 0. (+2/0) lies 0.21 eV above the valence-band top and 1.82 eV below the conduction-band bottom. It takes more than one electron at once, but there the charge +1 lies 0.02 eV higher, so near that a negative U isn't shown. No negative state was found to be stable in the gap (though the crossing (0/−2) lies only 0.20 eV inside the conduction band).", "Counting from the valence-band top, the study from r²SCAN's energies, in the same gap, has (+2/+1) at 0.13 eV; (+1/0) at 0.23 eV.", "At a charge of 0, it has 1 Se at 2.41 Å, 2 Sc at 2.64 to 2.77 Å and 1 Mg at 2.70 Å, and one Se atom has moved 1.3 Å away from it. At a charge of +2, it has 3 Se at 2.43 to 2.59 Å and 1 Mg at 2.69 Å, and one Mg atom has moved 2.0 Å away from it.", "That near the valence-band top, and at so high a charge, (+2/0) may not lie in the gap at all, given the error of the correction for the cell's size.", "Only its likeliest places were calculated, so a lower one may have been missed. At a charge of +2 it has pushed one Mg so far that it may have taken that atom's site, and left that atom as the interstitial. The two may then cost less apart. Only the nearest neighbours are listed, so longer bonds may be left out.", "The remaining notes are on the crystal's structure and ground state.", "Learned potentials relaxed some other structures of this formula and put them higher, and DFT didn't calculate them, so one may still be lower."], "on_the_method": {"known_error": "This sort of defect wasn't checked systematically, but donors' levels deeper than 0.1 eV were 0.3 eV from measured ones on average, and anion vacancies' 0.5 eV."}}, "run_times": {"this_property": ["Our DFT code, r²SCAN single point (14 atoms, 3×3×3 k-mesh): 5 s on 4 vCPUs (AMD EPYC 9R45).", "Our DFT code, HSE06 single point (14 atoms, 3×3×3 k-mesh): 29 s on 16 vCPUs (AMD EPYC).", "Our DFT code, r²SCAN single point with band energies (14 atoms, 4×4×4 k-mesh, bands at 4 k-points): 10 s on 4 vCPUs (AMD EPYC).", "Our DFT code, r²SCAN DFPT Γ-point phonons, permittivity and Born charges with their ground state (14 atoms, 4×4×4 k-mesh, further k-points of its own for the field's response): 1.8 min on 4 vCPUs (AMD EPYC 9R45).", "pydefect, finite-size charge corrections, 27 runs: 2 to 6 s each on 4 vCPUs (AMD EPYC), summing to 68 s.", "Its runs, timed or not, include those on the perfect crystal, and the semilocal search for the defect's structures."]}}